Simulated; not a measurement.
{"material": "anatase TiO₂ with 1 Lu for Ti and 1 interstitial H in 16 formula units, in the lowest arrangement found, stress-free", "wanted": "its permittivity, soft modes and gap, as a capacitor's dielectric", "series": ["anatase TiO₂ with 1 M for Ti and 1 interstitial H in 16 formula units, in the lowest arrangement found, stress-free: M changes", "anatase TiO₂ with n times 1 Lu for Ti and 1 interstitial H, in the lowest arrangement found, stress-free: the share changes", "anatase TiO₂ with 1 Lu for Ti in 16 formula units, made neutral, in the lowest arrangement found, stress-free: what makes it neutral changes"], "method": "Plane-wave PAW DFT in VASP 6.6.1 (a patched build, r10), at 0 K and without spin, in a neutral periodic cell, Ti₁₅LuHO₃₂. It has a cutoff of 600 eV, mostly the GW potentials, a correction for Pulay stress, and 4 k-points, moved a quarter of a step off Γ. The 4f shell of Lu is held in the core. The learned potential PET-MAD relaxed all 12 distinct arrangements of the added and missing atoms. It then searched for distortions from 202 shaken starts, and PBEsol relaxed its lowest 4 minima and went on from the lowest. The arrangements had two searches, of which the second and longer favoured symmetric ones, and replaced the first only if PBEsol put it 3 meV per formula unit lower. Each functional relaxed the atoms and the lattice itself, and went on downhill wherever a vibration at Γ was unstable, alone or with a strain, whose stiffness was taken from the learned potential. So only distortions with this cell's period were tried. Force constants are by central differences: along all 144 directions in PBEsol, and along the soft and polar ones (22 in r²SCAN+rVV10 and 25 in the LDA) in the others, with PBEsol's between the rest. Optical permittivities and Born charges are by perturbation theory, which VASP doesn't have for meta-GGAs. So each permittivity that is labelled r²SCAN+rVV10 has that functional's structure and forces, but PBEsol's optical part and Born charges on that structure. For fields of 1 MV/cm, the atoms are relaxed at fixed strain under the field's forces on their zero-field Born charges, with the symmetry that the field leaves. Gaps are on a finer mesh through Γ. A hybrid's is for the r²SCAN+rVV10 structure, as PBEsol's gap there plus the hybrid's change from it on a coarse mesh. The dielectric-dependent hybrid is PBE0 with its share of exact exchange set to 1 over PBEsol's mean optical permittivity there.", "definitions": "Permittivities are relative and at fixed strain, for one domain with classical ions at 0 K, and have no part from moving walls, hopping defects or carriers. a, b and c are the conventional axes of the ideal anatase structure, as this cell deforms them. Where it shears them, values along a, b and c are along the three perpendicular directions that lie nearest to them. A mean is a third of the trace. A numerical range is for every force constant being 0.1 eV/Å² stiffer or softer, and a permittivity is given as over a value where a direction that carries a dipole is too flat to resolve. The permittivity between two fields is the change in electric displacement over the change in field, each applied to the relaxed cell. An axis's soft mode is the lowest transverse vibration that gives at least a tenth of the ions' permittivity along it, or else the one that gives most. Where several give about a tenth, a slight change in the forces can change which that is. A negative frequency is an imaginary one. A polar distortion is one that allows a polarisation which the ions on their ideal sites wouldn't, and may be only a dopant's off-centring. Shifts are from the nearest ideal sites, less the anions' mean shift. Their polarisation has no part from the electrons, and includes that of the atoms that move around a dopant or vacancy, which isn't ferroelectricity. Space groups hold within 0.012 Å, and coordinations are Hoppe's effective ones. A cell's framework is the bonds of the cations on Ti's sites, up to 1.3 times each one's mean length. The cell counts as its phase while it keeps most of the ideal framework's bonds, gains few others, and keeps roughly its shape, so it may be tilted, distorted, or rebuilt around a dopant.", "known_errors": ["Against measurements, where the first method is judged by marks that were set beforehand. In these checks alone, a cell with any polar distortion counts as having a 1/ε of 0, since none of the measured crystals is ferroelectric.", "1/ε of rutile, anatase, SnO₂ and GeO₂ at room temperature, in r²SCAN+rVV10, PBEsol and the LDA: 7 values are off by a mean 27%, 31% and 21%, or with signs −23%, −31% and −19% (mark 20%). That misses.", "1/ε of rutile, titanates and BaZrO₃ under 50 K, in r²SCAN+rVV10, PBEsol and the LDA: 6 values are off by a mean 32%, 49% and 31%, or with signs −27%, −49% and −2.7% (mark 20%). That misses.", "1/ε between undoped oxides or their axes, in r²SCAN+rVV10, PBEsol and the LDA: 20 changes are off by 23%, 24% and 26% of their mean size (mark 50%); the sign is right in 20, 20 and 20 of 20 (mark 80%). That passes. Scored again afterwards, with each polar cell's own permittivity: 20 changes are off by 24%, 26% and 26% of their mean size; the sign is right in 20, 19 and 20 of 20.", "1/ε with doping or alloying, in rutile, perovskites and MgO, where Al in rutile has only a sign, in r²SCAN+rVV10, PBEsol and the LDA: 7 changes are off by 132%, 122% and 136% of their mean size (mark 50%); the sign is right in 8, 5 and 7 of 10 (mark 80%). That misses. Scored again afterwards, with each polar cell's own permittivity: 7 changes are off by 62%, 72% and 63% of their mean size; the sign is right in 8, 6 and 7 of 10.", "SrTiO₃'s permittivity between ±1 MV/cm at room temperature, from a fit that is probably extrapolated, and which of two directions in rutile a field lowers more, in r²SCAN+rVV10, PBEsol and the LDA: 1 value is off by 39%, 54% and 17%, or with signs 39%, 54% and 17% (mark 30%); the sign is right in 1, 1 and 1 of 1 (mark 100%). That misses.", "Undoped oxides' soft modes at room temperature, in r²SCAN+rVV10, PBEsol and the LDA: 11 values are off by a mean 17%, 27% and 15%, or with signs −14%, −27% and −9% (mark 15%). That misses.", "Undoped oxides' lattice constants at room temperature, in r²SCAN+rVV10, PBEsol and the LDA: 12 values are off by a mean 0.2%, 0.3% and 1.2%, or with signs −0.2%, −0.3% and −1.2% (mark 0.5%). That passes.", "Undoped oxides' optical permittivity, which for the first method is PBEsol's on its structure, in r²SCAN+rVV10, PBEsol and the LDA: 7 values are off by a mean 15%, 16% and 15%, or with signs 15%, 16% and 15% (mark 10%). That misses.", "Undoped oxides' gaps, mostly optical ones, in HSE06, the dielectric-dependent hybrid, r²SCAN+rVV10, PBEsol and the LDA: 18 values are off by a mean 8%, 6%, 29%, 42% and 40%, or with signs −2.6%, 3.0%, −29%, −42% and −40% (mark 10%); 11 changes are off by 38%, 20%, 38%, 48% and 43% of their mean size (mark 50%); the sign is right in 10, 11, 10, 9 and 10 of 11 (mark 80%). That passes.", "A ferroelectric cell's permittivity is that of one frozen domain. So a dopant or strain that makes it more polar can lower it here, and yet raise it at room temperature, by bringing the Curie point nearer. No such permittivity has a check against measurements.", "A finer k-mesh moved a soft mode's force constant by up to 0.1 eV/Å² in rutile, anatase and SrTiO₃, which is about 3% of a permittivity of 100, and 30% of one of 1,000. Equivalent axes can differ by as much. Four cases were repeated whole on finer meshes, which moved their gaps by under 1%.", "In the first 63 repeats in Quantum ESPRESSO, with other potentials, PBEsol's 1/ε differed by a median 3%. Soft crystals differed more: KTaO₃'s permittivity was about 330 here and 2,500 there, and BaO's 109 and 75.", "A doped cell is one arrangement, and not an average over them. So the arrangement, and the cell's shape, can decide the sign of a change, and of a trend with the share.", "The learned potential slightly favours polar forms. Of the first 135 cells that were searched again from another seed, two ended lower, by 1 and 4 meV per formula unit. "], "doubts": ["Some of these results are doubtful; see the notes after them."], "static_permittivity_along_a_b_c": {"r²SCAN+rVV10": [63.6, 54.3, 26.2], "PBEsol": [63.5, 60.1, 27.9], "LDA": [69.6, 49.3, 25.2]}, "mean_static_permittivity": {"r²SCAN+rVV10": 48.1, "PBEsol": 50.5, "LDA": 48.1}, "optical_permittivity_along_a_b_c": {"PBEsol on the r²SCAN+rVV10 structure": [6.56, 6.4, 5.97], "PBEsol": [6.54, 6.38, 5.96], "LDA": [6.63, 6.43, 5.98]}, "along a (the most polarisable axis in PBEsol)": {"static_permittivity's_numerical_range": {"r²SCAN+rVV10": [62.0, 65.6], "PBEsol": [62.0, 65.1], "LDA": [66.5, 73.8]}, "permittivity_between_fields_of_±1_MV_per_cm": {"r²SCAN+rVV10": 74.0, "PBEsol": 81.0, "LDA": 64.9}, "polarisation_gained_in_each_field_uC_per_cm2": {"r²SCAN+rVV10": [7.95, 4.98], "PBEsol": [9.02, 5.14], "LDA": [6.3, 5.03]}, "energy_stored_in_each_field_J_per_cm3": {"r²SCAN+rVV10": [3.31, 2.43], "PBEsol": [3.49, 2.53], "LDA": [2.95, 2.4]}}, "soft_mode_along_a_b_c_per_cm": {"r²SCAN+rVV10": [109, 245, 314], "PBEsol": [106, 233, 303], "LDA": [52, 245, 319]}, "its_share_of_the_ions'_permittivity": {"r²SCAN+rVV10": [0.11, 0.52, 0.12], "PBEsol": [0.11, 0.5, 0.13], "LDA": [0.11, 0.45, 0.12]}, "the_cell's_lowest_and_highest_optical_vibration_per_cm": {"PBEsol": [59, 3414]}, "gap_eV": {"r²SCAN+rVV10": 2.58, "PBEsol": 2.19, "LDA": 2.17, "HSE06": 3.73, "dielectric-dependent hybrid": 3.62}, "dielectric-dependent_hybrid's_share_of_exact_exchange": 0.159, "space_group": {"r²SCAN+rVV10": "Pm, barely polar", "PBEsol": "Pm, barely polar", "LDA": "Pm, barely polar"}, "a_b_c_A": {"r²SCAN+rVV10": [3.793, 3.796, 9.661], "PBEsol": [3.789, 3.79, 9.684], "LDA": [3.757, 3.759, 9.601]}, "angles_deg": {"r²SCAN+rVV10": [90.0, 90.3, 90.0], "PBEsol": [90.0, 90.3, 90.0], "LDA": [90.0, 90.3, 90.0]}, "volume_per_formula_unit_A3": {"r²SCAN+rVV10": 34.77, "PBEsol": 34.77, "LDA": 33.89}, "mean_polar_shift_of_Ti_along_a_b_c_A": {"r²SCAN+rVV10": [0.008, 0.0, -0.004], "PBEsol": [0.006, 0.0, -0.003], "LDA": [0.006, 0.0, -0.003]}, "polarisation_of_the_ions'_shifts_by_formal_charges_uC_per_cm2": {"r²SCAN+rVV10": 0.4, "PBEsol": 0.3, "LDA": 0.2}, "what_explains_them_in_r²SCAN+rVV10": {"by_element": {"Ti": {"mean_bond_A": 1.945, "shortest_bond_A": 1.85, "coordination": 5.9, "largest_shift_A": 0.14, "mean_PBEsol_born_charge_along_a_b_c_e": [6.42, 6.27, 5.58]}, "Lu": {"mean_bond_A": 2.128, "shortest_bond_A": 2.072, "coordination": 5.9, "largest_shift_A": 0.02, "mean_PBEsol_born_charge_along_a_b_c_e": [4.4, 3.92, 4.11]}, "O": {"largest_shift_A": 0.49, "mean_PBEsol_born_charge_along_a_b_c_e": [-3.17, -3.08, -2.76]}, "H": {"mean_bond_A": 0.974, "shortest_bond_A": 0.974, "coordination": 1.0, "largest_shift_A": 0.51, "mean_PBEsol_born_charge_along_a_b_c_e": [0.66, 0.51, 0.4]}}, "framework's_bonds": {"ideal": 96, "lost": 0, "new": 0}, "valence_edge": {"over_the_mean_potential_at_the_oxygen_cores_eV": 122.33, "elements'_shares": {"O": 0.96}}, "conduction_edge": {"over_the_mean_potential_at_the_oxygen_cores_eV": 124.91, "elements'_shares": {"Ti": 0.97}}}, "changes": {"from": "anatase TiO₂, stress-free", "1000 over the mean static permittivity": {"r²SCAN+rVV10": -0.2, "PBEsol": 0.5, "LDA": -1.6, "methods_agree_on_the_sign": "no"}, "the permittivity between fields of ±1 MV/cm along the most polarisable axis": {"r²SCAN+rVV10": 16.7, "PBEsol": 18.4, "LDA": 11.8, "methods_agree_on_the_sign": "yes"}, "the gap, in eV": {"r²SCAN+rVV10": 0.03, "PBEsol": 0.05, "LDA": 0.06, "HSE06": 0.04, "dielectric-dependent hybrid": 0.12, "methods_agree_on_the_sign": "yes"}}, "r²SCAN+rVV10_structure": {"cell_A": [[7.586, 0.0, -0.019], [0.0, 7.592, 0.0], [-0.024, 0.0, 9.661]], "fractional_positions": {"Ti": "0.0001 0.0000 0.9931; 0.2491 0.2485 0.5001; 0.0032 0.2477 0.2480; 0.2435 0.0000 0.7438; 0.0033 0.5000 0.9989; 0.2491 0.7515 0.5001; 0.0032 0.7523 0.2480; 0.2499 0.5000 0.7458; 0.7547 0.2519 0.5016; 0.5070 0.2406 0.2609; 0.7452 0.0000 0.7414; 0.5019 0.5000 0.9934; 0.7547 0.7481 0.5016; 0.5070 0.7594 0.2609; 0.7552 0.5000 0.7486", "Lu": "0.5027 0.0000 0.9984", "O": "0.9851 0.0000 0.2042; 0.2504 0.2523 0.7034; 0.0004 0.2519 0.4554; 0.2376 0.0000 0.9447; 0.2458 0.0000 0.5382; 0.0022 0.2506 0.0431; 0.2478 0.2354 0.2940; 0.0012 0.0000 0.7778; 0.0212 0.5000 0.2055; 0.2504 0.7477 0.7034; 0.0004 0.7481 0.4554; 0.2525 0.5000 0.9536; 0.2506 0.5000 0.5390; 0.0022 0.7494 0.0431; 0.2478 0.7646 0.2940; 0.0032 0.5000 0.7910; 0.5091 0.0000 0.2269; 0.7532 0.2522 0.7036; 0.5017 0.2492 0.4621; 0.7653 0.0000 0.9405; 0.7551 0.0000 0.5348; 0.5137 0.2698 0.0608; 0.7503 0.2704 0.2931; 0.5013 0.0000 0.7726; 0.4447 0.5000 0.2336; 0.7532 0.7478 0.7036; 0.5017 0.7508 0.4621; 0.7560 0.5000 0.9542; 0.7528 0.5000 0.5431; 0.5137 0.7302 0.0608; 0.7503 0.7296 0.2931; 0.5024 0.5000 0.7941", "H": "0.3166 0.5000 0.2389"}}, "notes_on_the_results": {"doubts": ["In r²SCAN+rVV10 and PBEsol a field of 1 MV/cm seems to switch the cell to another polarisation or form, which may even lie slightly lower, so the permittivity between the fields includes that jump, and may not be reversible."]}, "run_times": ["a search with the learned potential PET-MAD (49 atoms): 315 s on 16 vCPUs (AMD EPYC).", "a search with the learned potential PET-MAD (49 atoms): 347 s on 32 vCPUs (AMD EPYC).", "PBEsol relaxation in VASP, 5 runs (49 atoms): 279 to 886 s each on 32 vCPUs (AMD EPYC).", "PBEsol forces on displaced atoms in VASP, 8 runs (49 atoms): 1,386 to 2,529 s each on 32 vCPUs (AMD EPYC, Intel Xeon).", "r²SCAN+rVV10 relaxation in VASP, 2 runs (49 atoms): 807 to 1,508 s each on 32 vCPUs (AMD EPYC).", "PBEsol permittivity and Born charges by perturbation theory in VASP, 2 runs (49 atoms): 2,306 to 3,535 s each on 32 vCPUs (AMD EPYC, Intel Xeon).", "r²SCAN+rVV10 forces on displaced atoms in VASP, 4 runs (49 atoms): 1,287 to 1,955 s each on 32 vCPUs (AMD EPYC, Intel Xeon).", "r²SCAN+rVV10 relaxation under constant forces in VASP, 5 runs (49 atoms): 717 to 1,611 s each on 32 vCPUs (AMD EPYC, Intel Xeon).", "r²SCAN+rVV10 levels on a fine mesh in VASP (49 atoms): 1,621 s on 32 vCPUs (AMD EPYC).", "PBEsol relaxation under constant forces in VASP, 2 runs (49 atoms): 479 to 939 s each on 32 vCPUs (Intel Xeon).", "PBEsol levels on a fine mesh in VASP, 2 runs (49 atoms): 791 to 989 s each on 32 vCPUs (AMD EPYC, Intel Xeon).", "LDA relaxation in VASP (49 atoms): 479 s on 32 vCPUs (AMD EPYC).", "LDA forces on displaced atoms in VASP, 3 runs (49 atoms): 362 to 1,145 s each on 32 vCPUs (AMD EPYC, Intel Xeon).", "LDA permittivity and Born charges by perturbation theory in VASP (49 atoms): 1,945 s on 32 vCPUs (AMD EPYC).", "LDA relaxation under constant forces in VASP, 2 runs (49 atoms): 504 to 606 s each on 32 vCPUs (AMD EPYC, Intel Xeon).", "LDA levels on a fine mesh in VASP (49 atoms): 1,000 s on 32 vCPUs (AMD EPYC).", "HSE06 single point in VASP (49 atoms): 1,306 s on 32 vCPUs (AMD EPYC).", "dielectric-dependent hybrid single point in VASP (49 atoms): 1,300 s on 32 vCPUs (AMD EPYC)."]}